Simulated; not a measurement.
{"formula": "Cr3Al8", "space_group": "C2/m", "property": "relaxed structure and formation energy", "method": {"name": "r²SCAN", "program": "our DFT code", "known_error": "On magnetic metals in our tests, it missed measured formation enthalpies by 0.08 eV per atom and volumes by 2% on average. Its competing phases and elements may have used any of our builds. Put on one zero, their energies agreed within 0.13 meV per atom in nine of ten, but about one magnetic run in fifty ended in another state."}, "notes": ["A learned potential took the relaxation's first steps, and DFT finished it. No distortion of lower symmetry was looked for, except any that an order of spins or orbitals brings, so the crystal may be unstable against one.", "The hull is built from a list of measured and predicted phases of these elements, in the same method. Most of those were relaxed by a learned potential and then loosely by DFT, which in a few left the potential's cell as it was.", "In our tests the cohesive energies of 22 transition metals missed by 0.4 eV per atom on average, and a compound carries its elements' errors in proportion.", "The states at the Fermi level are averaged over about 0.1 eV.", "A label such as Cr1 counts that element's sites, in the structure's order.", "The formation energy is relative to antiferromagnetic bcc Cr and fcc Al.", "Our list of phases has no other structure of this formula, so none was compared.", "r²SCAN puts the magnetic metals Cr, Fe and Co too low in energy beside many of their compounds, so one that has been made can seem unstable, most of all where that element is among its competing phases. In our tests, the formation energies of CoSb, Co₂P, Zr₂Co, HfCo₂, FeGe, FeSi and Cr₃Si lay about 0.1 to 0.2 eV per atom above measured ones, but those of Pt's alloys with Cr or Fe (CrPt₃, FePt, FePt₃ and Fe₃Pt) lay about as far below.", "r²SCAN can give a metal moments that are too large, or that the real one lacks, and can choose the wrong order."], "values": {"formation_energy_eV_per_atom": -0.163, "energy_above_hull_meV_per_atom": 40, "cohesive_energy_eV_per_atom": 3.73, "band_gap_eV": 0.0, "states_at_fermi_level_per_eV_per_atom": 0.37, "unenhanced_sommerfeld_coefficient_mJ_per_K2_per_mol_of_atoms": 0.86, "density_g_per_cm3": 3.79, "volume_Å3_per_atom": 14.81, "magnetic_order": "antiferromagnetic", "kind_of_order_is_decided_in_this_method": true, "net_moment_μB_per_formula_unit": 0.0, "dimensions_of_bonding": 3, "is_polar": false, "nearest_neighbours_Å": {"Cr–Al": 2.68, "Al–Al": 2.7}, "neighbours": {"Cr1": "12 Al at 2.71 to 2.81 Å [cuboctahedron]", "Cr2": "11 Al at 2.68 to 2.83 Å and 1 Cr at 2.85 Å [cuboctahedron]", "Al1": "8 Al at 2.71 to 2.79 Å and 4 Cr (1 at 2.75, 2 at 2.77 and 1 at 2.81 Å) [cuboctahedron]", "Al2": "8 Al at 2.70 to 2.80 Å and 4 Cr (1 at 2.76, 1 at 2.77 and 2 at 2.78 Å) [cuboctahedron]", "Al3": "7 Al at 2.70 to 2.83 Å and 5 Cr (2 at 2.73, 2 at 2.76 and 1 at 2.83 Å) [cuboctahedron]", "Al4": "4 Cr (2 at 2.68 and 2 at 2.71 Å) and 8 Al (3 at 2.77, 4 at 2.79 and 1 at 2.80 Å) [cuboctahedron]"}, "lowest_mixture_of_other_formulas": [{"formula": "CrAl3", "space_group": "I4/mmm", "share_of_atoms": 0.909, "formation_energy_eV_per_atom": -0.201, "structure_is_from": "the Materials Project"}, {"formula": "CrAl", "space_group": "Pm-3m", "share_of_atoms": 0.091, "formation_energy_eV_per_atom": -0.232, "structure_is_by_analogy": true}], "energy_above_that_mixture_meV_per_atom": 40}, "structure": {"cell": {"a": 8.903, "b": 3.834, "c": 9.802, "beta": 103.21}, "sites": [["Cr", "2a", 0, 0, 0], ["Cr", "4i", 0.0903, 0, 0.64], ["Al", "4i", 0.1839, 0, 0.2749], ["Al", "4i", 0.2723, 0, 0.9098], ["Al", "4i", 0.3674, 0, 0.5452], ["Al", "4i", 0.4555, 0, 0.1827]], "relaxed_in": "r²SCAN", "before_relaxation": {"source": "a guess, made by putting other elements into another crystal's structure, and relaxing or resizing it with learned potentials", "space_group": "C2/m", "cell": {"a": 8.955, "b": 3.699, "c": 9.996, "beta": 103.89}, "sites": [["Cr", "2a", 0, 0, 0], ["Cr", "4i", 0.0931, 0, 0.6456], ["Al", "4i", 0.1868, 0, 0.2766], ["Al", "4i", 0.2737, 0, 0.9109], ["Al", "4i", 0.369, 0, 0.5426], ["Al", "4i", 0.4595, 0, 0.1822]]}}, "repeats": [{"of": "relaxation and ground state", "report": ["VASP relaxed Cr₃Al₈ again in r²SCAN, from our DFT code's structure but with its own starting spins, with VASP's own PAW files and energies of the elements. Our DFT code's values are in brackets.", "It has space group C2/m, with a = 8.897 Å (8.903 Å), b = 3.831 Å (3.834 Å), c = 9.799 Å (9.802 Å), β = 103.26° (103.21°), and no atom shifted by more than 0.001 Å within the cell.", "Formation energy: −0.164 eV per atom (−0.163).", "Volume: 14.78 Å³ per atom (14.81).", "Gap: 0.00 eV (0.00).", "Net moment: 0.00 μB per formula unit (0.00).", "Largest site moment: 2.89 μB (2.89).", "Magnetism: antiferromagnetic, with no net moment. Spins are opposed in all of the Cr2–Cr2 pairs at 2.84 Å and in none of the Cr1–Cr2 pairs at 3.79 Å. The moments within atomic spheres, whose radii are about 0.4 of each atom's shortest bond and so grow with it, are Cr1 ±2.89, Cr2 ±2.85, Al3 ±0.03, Al4 ±0.08 μB.", "This is the lowest state found from 14 collinear starts. On the structure relaxed from parallel spins, rougher runs with fewer k-points give the states these energies in meV per Cr, by the share of pairs that are opposed: this order (all of Cr2–Cr2 at 2.92 Å, none of Cr1–Cr1 at 3.77 Å, none of Cr1–Cr2 at 3.80 Å and all at 4.79 Å), −123; none of Cr2–Cr2 at 2.92 Å, none of Cr1–Cr1 at 3.77 Å, none of Cr1–Cr2 at 3.80 Å and all at 4.79 Å, −121; none of Cr2–Cr2 at 2.92 Å, none of Cr1–Cr1 at 3.77 Å, all of Cr1–Cr2 at 3.80 Å and none at 4.79 Å, −36; parallel, 0. With each relaxed and with the full k-points, this state lies 136 meV per Cr below parallel spins. The list leaves out further states, from −20 up."], "run_times": {"this_calculation": ["The learned potential PET-OMat, finite-difference Hessian to precondition DFT's relaxation, 5 runs: from 9 s (22 atoms) to 14 s (11 atoms) on 4 vCPUs, summing to 56 s."]}}], "notes_on_the_results": {"notes": ["The relaxed crystal is itself among the listed phases, one built by analogy with a form of Mo₃Al₈."]}, "run_times": {"relaxation_and_ground_state": ["The learned potential PET-OMat, first guess at the structure, which DFT may not use (11 atoms): 11 s on 4 vCPUs (AMD EPYC).", "Our DFT code, r²SCAN single point (11 atoms, 80 k-points, spin-polarised): 8 s on 4 vCPUs (AMD EPYC).", "Our DFT code, r²SCAN single point, 33 runs: from 5 s (11 atoms, 300 k-points, spin-polarised, light settings) to 25 s (22 atoms, 392 k-points, spin-polarised) on 16 vCPUs (AMD EPYC), summing to 6.1 min.", "Our DFT code, r²SCAN relaxation, 10 runs (spin-polarised): from 9 s (11 atoms, 200 k-points, 7 steps) to 28 s (22 atoms, 144 k-points, 7 steps) on 16 vCPUs (AMD EPYC), summing to 2.7 min.", "Our DFT code, r²SCAN single point with band energies (22 atoms, 392 k-points, bands at 225 k-points, spin-polarised): 41 s on 16 vCPUs (AMD EPYC).", "Together these used 2.5 vCPU-hours."]}}